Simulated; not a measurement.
{"formula": "Zr5Pb3S", "space_group": "P6_3/mcm", "property": "optical response and colour of a metal", "method": {"name": "r²SCAN", "program": "dft", "known_error": "In our tests on 21 metals, its reflectance near 633 nm missed the measured one by 4 percentage points in the median, but by 19 to 28 in copper, TiN and AuAl₂, and in an earlier test by 38 in VN."}, "notes": ["The spectrum is that of independent particles, without local fields or spin–orbit coupling. The free electrons' damping isn't calculated, but taken as 0.1 eV. The transitions between bands are smeared by 0.1 eV, and their lifetimes, which would smooth peaks and dips, are left out.", "A reflectance is a flat surface's at normal incidence, and the colour is that of its mirror reflection in daylight. They and ε are means over polarisations. The film is free-standing and has that mean ε, and the sunlight is AM1.5G. The sphere is far smaller than the wavelength, and a value for a range is a mean over photon energy.", "The lowest plasmon is taken as the first energy at which ε₁ rises through zero with an ε₂ under 2, or under 5 if that zero is sharp. The strongest peak of energy loss can lie far higher. Over 8 eV ε₁ often grazes zero, so the plasmon can be many eV wide, and another zero could have counted. Its energy hasn't been tested against measurement."], "structure": {"cell": {"a": 8.649, "c": 6.06}, "sites": [["Zr", "4d", "1/3", "2/3", 0], ["Zr", "6g", 0.2492, 0, 0.25], ["Pb", "6g", 0.6011, 0, 0.25], ["S", "2b", 0, 0, 0]], "relaxed_in": "r²SCAN", "starting_structure": "a calculated one from the Open Quantum Materials Database"}, "values": {"unscreened_plasma_energy_of_free_electrons_eV": 2.5, "least_unscreened_plasma_energy_over_polarisations_eV": 2.01, "polarisation_of_plasmon_and_onset": "along c", "lowest_plasmon_eV": 16.3, "interband_onset_eV": null, "reflectance_percent": {"450 nm": 45, "550 nm": 46, "633 nm": 48, "650 nm": 48}, "permittivity_at_633_nm": {"ε1": 5.3, "ε2": 18}, "interband_ε2": {"0.5 eV": 56, "0.75 eV": 40, "1 eV": 23, "1.25 eV": 22, "1.5 eV": 22, "2 eV": 18, "3 eV": 14, "5 eV": 13}, "colour_CIELAB": {"L*": 74, "a*": 1, "b*": 1, "C*": 1}, "sunlight_absorbed_by_an_opaque_piece_percent": 49, "daylight_through_a_10_nm_film_percent": 27, "width_of_hyperbolic_range_eV": 0.0, "absorption_of_a_small_sphere_in_water_um2_per_um3": {"400 to 700 nm": 13, "700 to 1350 nm": 5.4}, "mean_interband_ε2_from_800_to_2500_nm": 31}, "ground_state": {"method": "r²SCAN", "program": "dft", "energy_above_hull_meV_per_atom": 0, "magnetic_order": "none"}, "notes_on_the_results": {"notes": ["The free electrons' plasma energy is 2.50 eV (2.0 across c and 3.3 along c). The plasmon is given for light polarised along c, where the crystal conducts best. That polarisation's ε₁ first rises through zero at 1.06 eV, but with an ε₂ of 20 that is too damped to count as a plasmon. The lowest zero that is sharp, or has little loss, is the plasmon at 16.30 eV.", "Up to 8 eV, the mean ε₂ of the transitions between bands has a local peak of 16 at 4.1 eV. For light polarised along c, the ε₂ of the transitions between bands is already over 1 at 0.3 eV, the lowest energy that is looked at, so no onset is given. A clear window, in which it stays under 1 just above the plasmon, is looked for only where the plasmon lies under 5 eV.", "The absorption of a small sphere of it in water has no strong, clear peak between 0.5 and 5 eV, but rises to 41 μm² per μm³ by 5 eV. The sphere's plasmon needs ε₁ near −3.5 and a small ε₂.", "From 4.02 eV to 4.86 eV, ε₁ is negative for one polarisation and positive for another, and that is the widest of several such stretches. But to count as hyperbolic it has to be larger in size than ε₂ in both, and no such range is 0.05 eV wide. Within that stretch it comes nearest at 4.17 eV, where ε is 3.4 + 16i across c and −3.6 + 17i along c."]}, "run_times": {"this_property": ["r²SCAN single point with independent-particle optics (18 atoms, 175 k-points, 270 bands, k·p interpolation between the k-points): 3.0 min on 4 vCPUs (AMD EPYC)."]}}